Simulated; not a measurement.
{"material": "amorphous Nb₀.₉Ga₀.₁O₂.₄ on monolayer WS₂", "family": "amorphous insulators on monolayer channels", "design": {"channel": "WS2", "host": "Nb", "guest": "Ga", "share": 0.1, "nitrogen": 0}, "what": "one periodic stack of amorphous Nb₀.₉Ga₀.₁O₂.₄ and monolayer WS₂, with two interfaces", "formula": "Ga3Nb29W12H8O81S24", "method": "A stack is periodic, with one perfect trigonal prismatic sheet of 12 formula units between the two faces of a film of the insulator. The film was melted and quenched alone by the learned potential PET-MAD, with every mass set to 25 u, and four hydrogens on each face, which extra anions balance (two H₂O in an oxide). Restraints kept it within 21 Å, the anions apart, and each hydrogen on an anion near its face. That potential, with D3's dispersion, laid the sheet on the film and set the stack's height. Then r²SCAN+rVV10 relaxed its atoms for up to about eight steps at Γ, and r²SCAN at one other k-point lined up the sheet and the film's middle by the potentials at their atoms. The insulator's edges are medians over 6 cells of the glass alone, which PET-MAD quenched and r²SCAN relaxed. They are from PBE0 with 1/ε∞ of exact exchange, in one snapshot of PET-MAD's zero-point and 300 K vibrations. The sheet is cut from the 2H crystal, as r²SCAN+rVV10 relaxes that. Its edges are the free sheet's in HSE06, each moved as spin–orbit coupling moves r²SCAN's. The code is our DFT code, but for the crystal, the spin–orbit shifts and the glass's ε∞, which are VASP's.", "check_against_measurements": {"summary": "This method failed its check, against 20 barriers for holes by photoemission on MoS₂ and WS₂ of one or more layers. A change of insulator was 1.31 eV off (root mean square), where 0.5 was allowed and predicting no change gives 1.28. The values were 1.0 eV off, and the worst, one each of TiO₂ and ZnO, 2.5 eV. Three changes of channel on silica were 0.95 eV off, against 0.57. Six conduction edges by internal photoemission were from 0.4 eV too low to 1.4 eV too high. These figures are from before hydrogen was tethered to the anions in the melt. The channel's gap, which the barrier for electrons subtracts, is unchecked, as are the density, the permittivity and the bonds.", "properties": {}}, "caveats": ["The barriers rest on the dipoles of the film's faces, which the potential and the assumed amount of hydrogen set, and the standard errors leave that out. The potential feels no long-range field, and nothing keeps a film unpolarised. So a stack's barriers are for the film's middle, between faces whose own can differ by 2 eV. An insulator that is grown on a sheet may meet it quite differently, and its screening of the sheet's gap isn't included.", "A stack has a gap if r²SCAN gives it over 0.3 eV at its one k-point. The others are averaged in, and the mean is unsound if they are the majority.", "By our own rule, a cell is partly crystallised if its cations' strongest Bragg peak is over half a perfect crystal's. Glassy ones have 0.15 to 0.4 of it, and some lie between.", "The hybrid's gaps of these glasses can miss those of real films by about 2 eV either way. Silica's is 9.9 eV against a measured 8.9 (Afanas'ev and Stesmans, 2000).", "The quick quench leaves defects in some films, such as molecules of water, or silicon with under four anions."], "this_stack": {"electron_barrier_ev": 0.14, "hole_barrier_ev": 3.179, "r2scan_gap_at_one_k_point_ev": 1.753}, "mean_of_all_stacks": {"electron_barrier_ev": -0.02, "hole_barrier_ev": 3.338, "percent_with_a_gap": 100.0}, "partly_crystallised": false, "strongest_bragg_peak_of_the_cations": 0.214, "closest_pair_across_without_hydrogen": {"atoms": "S–O", "angstrom": 3.08}, "hydrogens_on_no_anion": 0, "oxygens_with_two_or_more_hydrogens": 1, "quench_ps": 14.7, "structure_from_learned_potential": {"lattice_angstrom": [[10.97, 0.0, 0.0], [-5.485, 9.5, 0.0], [0.0, 0.0, 26.403]], "sites_fractional": [["W", 0.156, 0.6508, 0.06], ["S", 0.8231, 0.3171, 0.0016], ["S", 0.8225, 0.3171, 0.1196], ["W", 0.323, 0.9839, 0.0602], ["S", 0.9892, 0.6504, 0.0008], ["S", 0.9895, 0.6514, 0.1191], ["W", 0.1561, 0.1508, 0.0607], ["S", 0.8219, 0.8173, 0.0009], ["S", 0.8212, 0.8166, 0.1187], ["W", 0.3231, 0.4843, 0.0602], ["S", 0.9909, 0.1512, 0.0022], ["S", 0.9886, 0.1501, 0.1198], ["W", 0.4892, 0.8173, 0.06], ["S", 0.1557, 0.4833, 0.0012], ["S", 0.1564, 0.4846, 0.1192], ["W", 0.4895, 0.3173, 0.0603], ["S", 0.1556, 0.9843, 0.0013], ["S", 0.1555, 0.9832, 0.1188], ["W", 0.6553, 0.65, 0.0599], ["S", 0.3221, 0.3168, 0.0013], ["S", 0.3226, 0.318, 0.1195], ["W", 0.8223, 0.9837, 0.0602], ["S", 0.489, 0.6507, 0.0008], ["S", 0.4895, 0.6514, 0.1191], ["W", 0.6559, 0.1505, 0.0604], ["S", 0.3226, 0.8176, 0.001], ["S", 0.3227, 0.8172, 0.1192], ["W", 0.8223, 0.4839, 0.0603], ["S", 0.4896, 0.1506, 0.0011], ["S", 0.4895, 0.1507, 0.1195], ["W", 0.9881, 0.8164, 0.0598], ["S", 0.656, 0.4835, 0.0009], ["S", 0.6561, 0.4846, 0.1194], ["W", 0.9893, 0.3171, 0.0606], ["S", 0.6557, 0.9841, 0.0013], ["S", 0.6557, 0.9838, 0.1193], ["O", 0.0908, 0.9503, 0.7279], ["Ga", 0.7084, 0.2596, 0.4699], ["O", 0.2865, 0.832, 0.3447], ["O", 0.8465, 0.458, 0.4724], ["O", 0.8473, 0.6931, 0.3], ["O", 0.4457, 0.2029, 0.6747], ["Nb", 0.9285, 0.2462, 0.7733], ["O", 0.0975, 0.4003, 0.7459], ["O", 0.7269, 0.0725, 0.2433], ["O", 0.0965, 0.6986, 0.4406], ["Nb", 0.2412, 0.1178, 0.3793], ["O", 0.6816, 0.1412, 0.6323], ["Nb", 0.4039, 0.0792, 0.4959], ["O", 0.3487, 0.6906, 0.8865], ["O", 0.3781, 0.8114, 0.4253], ["O", 0.6038, 0.895, 0.5234], ["O", 0.8152, 0.699, 0.7404], ["Nb", 0.6214, 0.7157, 0.6236], ["O", 0.4525, 0.0853, 0.5747], ["Nb", 0.0743, 0.5539, 0.7703], ["O", 0.1381, 0.6671, 0.8283], ["O", 0.9817, 0.6707, 0.5462], ["Nb", 0.5758, 0.2407, 0.6265], ["O", 0.4496, 0.6642, 0.6674], ["O", 0.6034, 0.0059, 0.3461], ["O", 0.62, 0.2642, 0.809], ["O", 0.0812, 0.4544, 0.4137], ["Ga", 0.0077, 0.3396, 0.4687], ["O", 0.549, 0.278, 0.4909], ["O", 0.1298, 0.0442, 0.3226], ["Nb", 0.1898, 0.4926, 0.571], ["O", 0.5538, 0.3643, 0.5825], ["Ga", 0.9151, 0.3692, 0.3739], ["O", 0.5248, 0.6003, 0.5679], ["O", 0.8662, 0.9117, 0.8049], ["O", 0.576, 0.535, 0.364], ["O", 0.8566, 0.9513, 0.3084], ["O", 0.8467, 0.6729, 0.4092], ["O", 0.1716, 0.9004, 0.6054], ["Nb", 0.5434, 0.4623, 0.5242], ["O", 0.7137, 0.5833, 0.5018], ["O", 0.9213, 0.0963, 0.7218], ["O", 0.6663, 0.8529, 0.8787], ["Nb", 0.9815, 0.8311, 0.5751], ["O", 0.7311, 0.1952, 0.5338], ["Nb", 0.0669, 0.0778, 0.4933], ["O", 0.9365, 0.5556, 0.7323], ["O", 0.261, 0.1176, 0.508], ["Nb", 0.8172, 0.5812, 0.6838], ["Nb", 0.426, 0.5132, 0.4044], ["O", 0.4016, 0.0464, 0.7533], ["O", 0.9756, 0.936, 0.2169], ["O", 0.9397, 0.711, 0.6412], ["Nb", 0.2811, 0.1121, 0.7264], ["Nb", 0.1111, 0.2152, 0.6178], ["O", 0.902, 0.2543, 0.3225], ["O", 0.0691, 0.0497, 0.5734], ["O", 0.8023, 0.8029, 0.5881], ["O", 0.3211, 0.5809, 0.3727], ["O", 0.0341, 0.4228, 0.5315], ["O", 0.6528, 0.5905, 0.6606], ["O", 0.2487, 0.3484, 0.5711], ["O", 0.6366, 0.9055, 0.6189], ["Nb", 0.4149, 0.7714, 0.7112], ["O", 0.9725, 0.8594, 0.5018], ["Nb", 0.7606, 0.5633, 0.3541], ["O", 0.7626, 0.2016, 0.7301], ["O", 0.7618, 0.0904, 0.8144], ["O", 0.3925, 0.8945, 0.6601], ["Nb", 0.9839, 0.8855, 0.284], ["O", 0.3509, 0.8826, 0.5182], ["O", 0.8416, 0.2391, 0.4324], ["O", 0.7383, 0.3988, 0.6567], ["O", 0.8962, 0.1126, 0.6193], ["O", 0.0347, 0.5785, 0.3423], ["O", 0.9267, 0.3892, 0.8102], ["O", 0.4158, 0.1265, 0.3473], ["O", 0.488, 0.9668, 0.8373], ["O", 0.5494, 0.0794, 0.445], ["O", 0.2248, 0.6868, 0.7256], ["O", 0.6266, 0.4014, 0.2866], ["Nb", 0.322, 0.8789, 0.5955], ["O", 0.7593, 0.8654, 0.6866], ["Nb", 0.4503, 0.7702, 0.4833], ["Nb", 0.5864, 0.1086, 0.7829], ["O", 0.0252, 0.1852, 0.8239], ["O", 0.278, 0.2158, 0.7745], ["O", 0.4172, 0.429, 0.4701], ["O", 0.249, 0.6787, 0.595], ["O", 0.0805, 0.0411, 0.4238], ["O", 0.5874, 0.9505, 0.7247], ["O", 0.0972, 0.3841, 0.6302], ["O", 0.5322, 0.6887, 0.4419], ["O", 0.314, 0.6033, 0.5098], ["O", 0.1981, 0.1869, 0.67], ["Nb", 0.4443, 0.9887, 0.3795], ["Nb", 0.4873, 0.7987, 0.8461], ["Nb", 0.8978, 0.8921, 0.7389], ["O", 0.4505, 0.7202, 0.7798], ["O", 0.3062, 0.3074, 0.3823], ["O", 0.9745, 0.983, 0.9014], ["Nb", 0.7515, 0.0473, 0.6793], ["O", 0.1239, 0.8381, 0.2721], ["O", 0.8833, 0.0597, 0.5166], ["Nb", 0.8433, 0.0148, 0.8646], ["Nb", 0.9268, 0.6476, 0.476], ["Nb", 0.1836, 0.6536, 0.3848], ["O", 0.3044, 0.0183, 0.4283], ["O", 0.8458, 0.1504, 0.9102], ["O", 0.1152, 0.2588, 0.4782], ["O", 0.7635, 0.4009, 0.3705], ["Nb", 0.7496, 0.0523, 0.561], ["Nb", 0.7737, 0.0683, 0.3053], ["H", 0.6819, 0.3732, 0.2665], ["H", 0.1957, 0.8343, 0.2936], ["H", 0.0418, 0.9368, 0.1922], ["H", 0.5579, 0.3152, 0.3034], ["H", 0.8241, 0.2219, 0.9001], ["H", 0.1973, 0.6675, 0.8565], ["H", 0.0307, 0.9451, 0.8886], ["H", 0.1162, 0.1939, 0.8157]]}, "structure_after_r2scan": {"lattice_angstrom": [[10.97, 0.0, 0.0], [-5.485, 9.5, 0.0], [0.0, 0.0, 26.403]], "sites_fractional": [["W", 0.133, 0.6297, 0.0631], ["S", 0.7999, 0.2963, 0.0039], ["S", 0.7994, 0.296, 0.1227], ["W", 0.3008, 0.9625, 0.0632], ["S", 0.966, 0.6289, 0.0035], ["S", 0.966, 0.6295, 0.1225], ["W", 0.133, 0.13, 0.0633], ["S", 0.7985, 0.7954, 0.0032], ["S", 0.7976, 0.7945, 0.1219], ["W", 0.2994, 0.4628, 0.0629], ["S", 0.9676, 0.1306, 0.0043], ["S", 0.9657, 0.1294, 0.1228], ["W", 0.4663, 0.796, 0.0628], ["S", 0.1327, 0.4628, 0.0036], ["S", 0.1333, 0.4632, 0.1226], ["W", 0.4662, 0.2956, 0.063], ["S", 0.1339, 0.963, 0.004], ["S", 0.133, 0.962, 0.1218], ["W", 0.6321, 0.6286, 0.0626], ["S", 0.2995, 0.2959, 0.0036], ["S", 0.3, 0.2966, 0.1225], ["W", 0.7996, 0.9627, 0.0629], ["S", 0.4656, 0.6292, 0.0032], ["S", 0.4662, 0.6294, 0.1222], ["W", 0.6331, 0.1292, 0.0631], ["S", 0.2995, 0.7962, 0.0036], ["S", 0.3002, 0.7957, 0.1226], ["W", 0.7995, 0.4626, 0.0631], ["S", 0.4665, 0.1291, 0.0035], ["S", 0.4669, 0.1294, 0.1226], ["W", 0.965, 0.795, 0.0627], ["S", 0.6327, 0.4618, 0.0034], ["S", 0.6327, 0.4626, 0.1224], ["W", 0.9665, 0.2963, 0.0633], ["S", 0.633, 0.9629, 0.0034], ["S", 0.6331, 0.9623, 0.1224], ["O", 0.0995, 0.9374, 0.7248], ["Ga", 0.7097, 0.2676, 0.468], ["O", 0.2897, 0.8405, 0.3441], ["O", 0.8492, 0.4652, 0.4721], ["O", 0.8437, 0.6903, 0.2998], ["O", 0.4662, 0.1925, 0.6761], ["Nb", 0.9571, 0.2558, 0.768], ["O", 0.1287, 0.4187, 0.7466], ["O", 0.7465, 0.0725, 0.246], ["O", 0.0942, 0.7095, 0.4382], ["Nb", 0.244, 0.1235, 0.3772], ["O", 0.6972, 0.1478, 0.6261], ["Nb", 0.4061, 0.0874, 0.4937], ["O", 0.3555, 0.7298, 0.8891], ["O", 0.3839, 0.8193, 0.4237], ["O", 0.5954, 0.9034, 0.5258], ["O", 0.8223, 0.6946, 0.7413], ["Nb", 0.6224, 0.7206, 0.6286], ["O", 0.4548, 0.0884, 0.5711], ["Nb", 0.086, 0.5604, 0.7698], ["O", 0.1404, 0.673, 0.8277], ["O", 0.9863, 0.676, 0.5447], ["Nb", 0.5863, 0.2387, 0.6236], ["O", 0.4724, 0.702, 0.676], ["O", 0.6075, 0.0139, 0.3457], ["O", 0.6344, 0.2722, 0.7784], ["O", 0.0842, 0.4669, 0.4174], ["Ga", 0.0079, 0.3479, 0.4711], ["O", 0.549, 0.2856, 0.4892], ["O", 0.1334, 0.0488, 0.321], ["Nb", 0.2062, 0.4967, 0.5713], ["O", 0.5488, 0.3619, 0.583], ["Ga", 0.9243, 0.3772, 0.374], ["O", 0.5167, 0.6038, 0.5731], ["O", 0.873, 0.9143, 0.8043], ["O", 0.5706, 0.5364, 0.3656], ["O", 0.8597, 0.947, 0.3158], ["O", 0.8392, 0.6728, 0.4087], ["O", 0.1719, 0.8999, 0.6048], ["Nb", 0.5406, 0.4681, 0.5279], ["O", 0.7121, 0.5865, 0.5056], ["O", 0.9533, 0.0972, 0.719], ["O", 0.6796, 0.8771, 0.8785], ["Nb", 0.9804, 0.8316, 0.5744], ["O", 0.7348, 0.2045, 0.5315], ["Nb", 0.064, 0.0775, 0.4906], ["O", 0.9479, 0.5539, 0.7291], ["O", 0.2588, 0.1189, 0.5054], ["Nb", 0.8236, 0.5789, 0.6834], ["Nb", 0.4237, 0.5142, 0.4069], ["O", 0.3985, 0.0011, 0.7506], ["O", 0.9638, 0.9383, 0.2186], ["O", 0.9416, 0.713, 0.6412], ["Nb", 0.2924, 0.0896, 0.7223], ["Nb", 0.1313, 0.2166, 0.616], ["O", 0.9149, 0.2556, 0.3258], ["O", 0.0719, 0.0495, 0.5713], ["O", 0.8016, 0.798, 0.5894], ["O", 0.3232, 0.5859, 0.3749], ["O", 0.0435, 0.4245, 0.5357], ["O", 0.6584, 0.595, 0.6623], ["O", 0.2609, 0.3466, 0.5667], ["O", 0.66, 0.918, 0.6188], ["Nb", 0.422, 0.8137, 0.7129], ["O", 0.9656, 0.86, 0.5007], ["Nb", 0.754, 0.5635, 0.3532], ["O", 0.8278, 0.2319, 0.7154], ["O", 0.7793, 0.1016, 0.8057], ["O", 0.4064, 0.9151, 0.6542], ["Nb", 0.9805, 0.8858, 0.284], ["O", 0.3441, 0.8849, 0.515], ["O", 0.8454, 0.2469, 0.4324], ["O", 0.7467, 0.4043, 0.6507], ["O", 0.917, 0.13, 0.6166], ["O", 0.0486, 0.5802, 0.3395], ["O", 0.9408, 0.3894, 0.8066], ["O", 0.4221, 0.1391, 0.3463], ["O", 0.5189, 0.0213, 0.8463], ["O", 0.5515, 0.0865, 0.4439], ["O", 0.2321, 0.7016, 0.725], ["O", 0.6116, 0.4041, 0.2885], ["Nb", 0.3219, 0.8804, 0.5908], ["O", 0.7698, 0.8698, 0.6888], ["Nb", 0.4522, 0.7759, 0.4821], ["Nb", 0.5964, 0.1014, 0.7798], ["O", 0.045, 0.1858, 0.8211], ["O", 0.2922, 0.1911, 0.7713], ["O", 0.4166, 0.4335, 0.4726], ["O", 0.2639, 0.6839, 0.5945], ["O", 0.0816, 0.0422, 0.422], ["O", 0.616, 0.9917, 0.7185], ["O", 0.1287, 0.3915, 0.6319], ["O", 0.5375, 0.6956, 0.4432], ["O", 0.3138, 0.6064, 0.5066], ["O", 0.2186, 0.1764, 0.6653], ["Nb", 0.4473, 0.9968, 0.3777], ["Nb", 0.5016, 0.8423, 0.8526], ["Nb", 0.9084, 0.8878, 0.7393], ["O", 0.4712, 0.7898, 0.7837], ["O", 0.3045, 0.312, 0.3831], ["O", 0.9748, 0.987, 0.903], ["Nb", 0.7867, 0.0618, 0.6762], ["O", 0.1188, 0.8371, 0.273], ["O", 0.8801, 0.0569, 0.5154], ["Nb", 0.8622, 0.0286, 0.862], ["Nb", 0.9261, 0.6551, 0.4745], ["Nb", 0.1881, 0.661, 0.3849], ["O", 0.3059, 0.0229, 0.4259], ["O", 0.8594, 0.1705, 0.9016], ["O", 0.1092, 0.2582, 0.4766], ["O", 0.7732, 0.4099, 0.3682], ["Nb", 0.7518, 0.0603, 0.5597], ["Nb", 0.784, 0.0705, 0.3089], ["H", 0.6599, 0.3914, 0.2602], ["H", 0.1952, 0.8376, 0.2927], ["H", 0.0283, 0.9427, 0.1921], ["H", 0.5498, 0.3106, 0.3027], ["H", 0.8371, 0.2438, 0.8951], ["H", 0.2007, 0.6826, 0.857], ["H", 0.0407, 0.954, 0.9075], ["H", 0.1307, 0.1839, 0.8126]]}, "definitions": "The barrier for holes is the channel's valence edge less the insulator's, and that for electrons is the insulator's conduction edge less the channel's. By our own rule, the glass's valence edge passes over one filled level for every 20 anions, which in oxides usually puts it 0.2 to 0.7 eV under the highest, and with nitrogen can put it further. Its conduction edge passes over up to as many empty levels that are spread over fewer than ten atoms.", "run_times": ["r²SCAN and HSE06 on the channel in our DFT code, 2 runs (3 to 12 atoms): 22 to 28 s each on 16 vCPUs (AMD EPYC, Intel Xeon).", "melt, quench and vibrations of the glass with PET-MAD, 6 runs (102 atoms): 2,081 to 2,597 s each on 4 vCPUs (AMD EPYC).", "r²SCAN relaxation of the glass in our DFT code, 6 runs (102 atoms): 242 to 1,016 s each on 16 vCPUs (AMD EPYC, Intel Xeon).", "levels of the glass in our DFT code, once with HSE06 and twice with dielectric-dependent PBE0, 6 runs (102 atoms): 358 to 429 s each on 16 vCPUs (AMD EPYC).", "melt and quench of the film with PET-MAD, 16 runs (121 atoms): 772 to 2,103 s each on 4 vCPUs (AMD EPYC, Intel Xeon).", "relaxation of the sheet on the film with PET-MAD and D3, 16 runs (157 atoms): 383 to 589 s each on 4 vCPUs (AMD EPYC, Intel Xeon).", "r²SCAN+rVV10 relaxation of the stack in our DFT code, 16 runs (157 atoms): 59 to 190 s each on 16 vCPUs (AMD EPYC, Intel Xeon)."]}